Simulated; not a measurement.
{"formula": "Y4Pt3", "space_group": "R-3", "property": "orbital make-up of the electronic states", "method": {"name": "r²SCAN, with Löwdin's projections of the states", "program": "our DFT code", "known_error": "In our tests on 61 crystals, our DFT code and VASP agreed within 0.05 eV on a centre and 1 point on a share nine times in ten, but another choice of orbitals often changes a share by 10 to 60% of itself, and typically moves a centre by 0.1 eV, or by 0.3 for an early metal's d and 0.7 for a metal's p."}, "notes": ["Our DFT code projects the states on free atoms' orbitals, made orthogonal by Löwdin's method, and our own script averages over energy, so counts and shares are approximate.", "A shell's centre is the mean energy of the middle 80% of its filled states, over all its element's atoms, and its marks are the means around their 10% and 90% points. Its count includes its share of the bonds, so a formally empty shell has one too.", "Energies are from the Fermi level, and states are counted down to −12 eV, or −17 for Y 4d. A shell may have gaps between its marks, so its centre is a mean and needn't be a level. Weight in a distant band can pull a mark far out, and the centre too.", "Densities of states are of both spins, and are converged to about 5%, except beside narrow peaks and in dips. Those at the Fermi level are averaged over about 0.1 eV, so beside a steep edge they take in its tail.", "The rest of the states lies in shells that aren't named, such as most elements' outer s, or in no orbital, as between the atoms. Most metals' empty p shells aren't projected on, so their neighbours' counts and shares take in part of that weight.", "The d shell of Y is wide enough to take in part of the neighbours' states, so its weight in the filled states and at the Fermi level can be too high.", "These states are calculated without spin–orbit coupling, which would split Pt 5d."], "values": {"filled_shells": {"Y 4d": {"electrons_per_atom": 2.0, "centre_eV": -2.6, "lower_mark_eV": -4.6, "upper_mark_eV": -0.3}, "Pt 5d": {"electrons_per_atom": 9.0, "centre_eV": -3.6, "lower_mark_eV": -4.4, "upper_mark_eV": -2.7}}, "states_at_the_fermi_level_per_eV_per_atom": 0.61, "mean_states_per_eV_per_atom_in_ranges_from_the_fermi_level": {"−1.5 to 0 eV": 0.48, "−0.3 to 0 eV": 0.63, "0 to 0.3 eV": 0.72, "0 to 1.5 eV": 0.96}, "shares_at_the_fermi_level_percent": {"Y 4d": 68, "Pt 5d": 8, "the rest": 24}, "states_at_the_fermi_level_per_eV_per_atom_of_its_element": {"Y 4d": 0.73, "Pt 5d": 0.11}}, "structure": {"cell": {"a": 12.105, "c": 7.733}, "sites": [["Y", "3a", 0, 0, 0], ["Y", "3b", 0, 0, 0.5], ["Y", "18f", 0.0301, 0.4511, 0.2995], ["Pt", "18f", 0.0418, 0.2128, 0.26]], "relaxed_in": "r²SCAN", "starting_structure": "a calculated one from the Alexandria database"}, "ground_state": {"method": "r²SCAN", "program": "our DFT code", "energy_above_hull_meV_per_atom": 33, "magnetic_order": "none"}, "notes_on_the_results": {"notes": ["Within 1.5 eV of the Fermi level the density of states, per eV and atom and averaged over about 0.1 eV, is highest (1.20) at +1.30 eV. Within 1.5 eV of the Fermi level it is lowest (0.31) at −1.20 eV.", "The remaining notes are on the crystal's structure and ground state.", "Spin–orbit coupling takes the ground state's density of states at the Fermi level from 0.61 to 0.49 per eV per atom."]}, "run_times": {"this_property": ["Our DFT code, r²SCAN single point with density of states (14 atoms, 6×6×6 k-mesh, 11×11×11 k-mesh for the density of states): 49 s on 16 vCPUs (AMD EPYC)."]}}